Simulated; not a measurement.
{"formula": "V3Co", "space_group": "Pm-3n", "property": "phonon-limited electrical resistivity", "method": {"name": "Harmonic phonons and their coupling to the electrons by linear response in r²SCAN, without spin–orbit coupling, and then the Boltzmann equation, whose result our own script scales to the converged plasma energy", "program": "dft", "known_error": "In our tests it gave 0.35 to 1.6 times the measured resistivities of 37 compounds, and typically 0.85 times."}, "notes": ["The mesh of phonons stands for a supercell 14 Å wide. The electrons' smearing of 0.4 eV, with which the phonons were calculated, can hide a weak charge-density wave. For the sums over the Fermi surface, the phonons and their coupling were interpolated onto a much denser mesh.", "The wire is a square one along an edge of the cubic cell, whose walls scatter every electron diffusely. Wires in other directions may differ: in our two tests on cubic metals, they gave up to 7% more in NiAl, and about twice as much in ReO₃.", "In our tests on 20 superconductors, λ in r²SCAN was typically 1.5 times the value inferred from experiment."], "caution": "Some of these results are doubtful; see the notes after them.", "values": {"resistivity_300K_microohm_cm": 23, "resistivity_rise_300K_percent_per_K": 0.4, "resistivity_77K_microohm_cm": 2.0, "resistivity_of_8nm_wire_along_best_of_three_axes_300K_microohm_cm": 36, "current_weighted_mean_free_path_300K_nm": 6.3, "drude_lifetime_300K_fs": 17, "electronic_thermal_conductivity_by_wiedemann_franz_300K_W_per_m_K": 31, "plasma_energy_eV": 3.5, "root_mean_square_fermi_speed_1e6_m_per_s": 0.35, "states_of_both_spins_at_fermi_level_per_eV_per_atom": 0.49, "electron_phonon_coupling_lambda": 0.27, "transport_electron_phonon_coupling": 0.27, "phonon_energy_below_which_half_of_the_transport_coupling_lies_meV": 26, "phonon_energy_below_which_half_of_the_resistivity_at_77K_lies_meV": 25}, "structure": {"cell": {"a": 4.616}, "sites": [["V", "6c", 0.25, 0, 0.5], ["Co", "2a", 0, 0, 0]], "relaxed_in": "r²SCAN", "starting_structure": "a calculated one from the Materials Project"}, "ground_state": {"method": "r²SCAN", "program": "dft", "energy_above_hull_meV_per_atom": 0, "magnetic_order": "none"}, "notes_on_the_results": {"notes": ["In μΩ cm, the resistivity is 1207 times the transport coupling, λ_tr, over the square of the plasma energy in eV, times 0.91 for how fully 300 K excites the phonons, and times 0.98 for the rest: the current favours the states that scatter least, and the bands change within kT of the Fermi level. The rise with temperature and the value at 77 K are by Ziman's formula, which at 77 K lay 10 to 80% above the full Boltzmann equation in our tests.", "The mean free path isn't scaled to the converged plasma energy, and its convergence with the mesh for the Fermi surface wasn't checked. With an eighth of the points on the mesh for the Fermi surface, the resistivity comes out 2% lower, and the wire's differs by 1%. The full mesh's density of states is within 3% of the converged one. The phonons' own mesh wasn't refined. The phonons were calculated directly at none of the wavevectors that would double the primitive cell, so an instability there could be missed."]}, "run_times": {"this_property": ["r²SCAN single point, 2 runs (8 atoms): 4 s (5×5×5 k-mesh) and 10 s (11×11×11 k-mesh) on 4 vCPUs (Intel Xeon).", "r²SCAN relaxation (8 atoms, 500 k-points, 4 steps): 9 s on 4 vCPUs (Intel Xeon).", "r²SCAN DFPT electron–phonon coupling with its ground state, Boltzmann resistivity and Eliashberg equations (8 atoms, 6×6×6 k-mesh, 3×3×3 q-mesh, 18×18×18 fine k- and q-mesh): 9.9 min on 16 vCPUs (Intel Xeon).", "Together these used 2.7 vCPU-hours."]}}